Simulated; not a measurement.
{"material": "P-62m TaN(11-20) on R-3m Sb(0001)", "family": "joints between two conductors", "design": {"substrate": "Sb", "film": "TaN", "fit": 1}, "method": "One abrupt interface between two stoichiometric slabs in vacuum, at 0 K, with the film strained to the substrate. Indices are on the axes of each space group's standard setting. Each crystal was relaxed beforehand in r²SCAN+rVV10 in VASP. The learned potential PET-MAD ranked its faces and endings, and with D3 chose the arrangement, and but for magnetic metals and some other magnets set the film's thinning and inner displacements and each slab's far face, which DFT holds as they are. r²SCAN+rVV10 in our DFT code (PAW, 480 eV, dipole correction) relaxed up to 6 Å on each side of the interface, and the same atoms of each slab alone, for up to three pairs of endings. The values are those of the pair with the highest work of separation less the cost of its two cuts, which is the potential's. That pair's bare film is then compared, by its shape, with a table, made once beforehand, of the substrates that this library's calculations relaxed for the same cut of its face. Here the most like of them lies clearly above the lowest in a cell that tiles this one, of those with no more paired anions. So the film is also started from that lowest slab, strained to fit, and relaxed and run in the same way as the search's. It ends 0.33 J/m² lower, so the work of separation, the film's bare levels and the contact potential are that film's.", "check_against_measurements": {"summary": "The works were compared with published values for 30 pairs. The 6 pairs of solid elements, whose values rest on estimated surface energies, were 0.27 J/m² off (root mean square), but the 24 of a metal on a carbide, nitride or boride, mostly measured as liquid drops and then raised by 28% (the median by which the solid metals' calculated surface energies exceed their liquids' measured surface tensions), were 1.3 J/m² too high on average, and their differences hardly beat predicting none (1.15 against 1.26 J/m²). The work functions of 41 faces, nearly all of elements, were 0.31 eV off, and 0.11 eV too low on average. Works between other compounds, and the distance, are unchecked. About a fifth of the library was added after this comparison: most of its magnets, ordered alloys and semimetals, every crystal of over 24 atoms, and those with Pr, Nd or a noble gas.", "properties": {"work of separation": {"bar": "missed, with an error in a change of 1.18 J/m², against a bar of 0.45 and 1.44 for predicting no change", "least_change_taken_as_resolved": "1.45 J/m²"}, "contact potential": {"bar": "missed, with an error in a change of 0.41 eV, against a bar of 0.30 and 0.82 for predicting no change", "least_change_taken_as_resolved": "0.45 eV"}}}, "warnings": ["Nothing tests how far the two crystals would react in time, or whether this interface could be grown. Other faces, endings or oxygen contents can give very different values."], "caution": "Some of these results are doubtful; see the notes after them.", "substrate": {"formula": "Sb", "space_group": "R-3m", "lattice_lengths_A": [4.33, 4.33, 11.337], "face": "(0001)", "cells_in_the_ending": 1, "outer_planes_before_relaxing": "Sb, Sb at 1.5 Å", "bare_work_function_eV": 4.22}, "film": {"formula": "TaN", "space_group": "P-62m", "lattice_lengths_A": [5.193, 5.193, 2.905], "face": "(11-20)", "cells_in_the_ending": 1, "outer_planes_before_relaxing": "N₂, N at 0.5 Å, Ta₃ at 1.0 Å, N₂ at 2.6 Å", "on_the_relaxed_bare_face": "each element's outermost atom lies at a depth of 0.0 Å for N and 0.6 Å for Ta", "note": "The lattice lengths are the unstrained crystal's, and the bare levels the strained film's.", "bare_work_function_eV": 5.21}, "fit": "5 cells of TaN(11-20) on 8 of Sb(0001), with [1-100] along [1-210], in 129.9 Å² and 214 atoms; the film is strained by +3.3% and −3.7% in the plane and +0.9% along its normal", "values": {"work_of_separation_J_per_m2": null, "shortest_distance_across_A": 2.19, "contact_potential_eV": 0.99}, "standard_errors": {}, "definitions": {"work_of_separation_J_per_m2": "The energy to part the interface into two relaxed slabs, with the film still strained.", "shortest_distance_across_A": "The shortest distance between an atom of the substrate and one of the film.", "contact_potential_eV": "The film's work function less the substrate's, on the bare faces that join."}, "search": ["Sb ends, before relaxing and in one cell of its face, in Sb, Sb at 1.5 Å", "TaN ends, before relaxing and in one cell of its face, in N₂, N at 0.5 Å, Ta₃ at 1.0 Å, N₂ at 2.6 Å"], "other_endings": [], "bonding": "shortest distance across 2.19 Å (N–Sb, the film's atom first); contacts within 1.17 times their covalent radii and 0.7 Å of both atoms' shortest: N–Sb 0.8 per nm² at 2.19 Å, Ta–Sb 2.3 per nm² at 3.30–3.46 Å", "structure": {"cell_A": [[8.659, 0.0, 0.0], [0.0, 14.998, 0.0], [0.0, 0.0, 40.32]], "symbols": "Sb Sb Sb Sb Sb Sb Sb Sb Sb Sb Sb Sb Sb Sb Sb Sb Sb Sb Sb Sb Sb Sb Sb Sb Sb Sb Sb Sb Sb Sb Sb Sb Sb Sb Sb Sb Sb Sb Sb Sb Sb Sb Sb Sb Sb Sb Sb Sb Sb Sb Sb Sb Sb Sb Sb Sb Sb Sb Sb Sb Sb Sb Sb Sb Ta Ta Ta N N N Ta Ta Ta N N N Ta Ta Ta N N N Ta Ta Ta N N N Ta Ta Ta N N N Ta Ta Ta N N N Ta Ta Ta N N N Ta Ta Ta N N N Ta Ta Ta N N N Ta Ta Ta N N N Ta Ta Ta N N N Ta Ta Ta N N N Ta Ta Ta N N N Ta Ta Ta N N N Ta Ta Ta N N N Ta Ta Ta N N N Ta Ta Ta N N N Ta Ta Ta N N N Ta Ta Ta N N N Ta Ta Ta N N N Ta Ta Ta N N N Ta Ta Ta N N N Ta Ta Ta N N N Ta Ta Ta N N N Ta Ta Ta N N N", "substrate_atoms": 64, "positions_from_the_learned_potential_A": [[0.0, 0.01, 6.77], [2.17, 1.25, 8.27], [0.0, 2.5, 10.59], [2.16, 3.75, 12.08], [2.16, 1.25, 14.34], [0.0, 2.46, 15.85], [0.03, 0.13, 18.12], [2.15, 1.37, 19.65], [4.33, 0.01, 6.77], [6.5, 1.25, 8.27], [4.33, 2.5, 10.59], [6.49, 3.75, 12.08], [6.49, 1.25, 14.34], [4.33, 2.49, 15.87], [4.37, 0.03, 18.25], [6.55, 1.39, 19.64], [2.17, 3.75, 6.77], [4.33, 5.0, 8.27], [2.17, 6.25, 10.59], [4.33, 7.5, 12.08], [4.33, 5.0, 14.34], [2.15, 6.26, 15.83], [2.11, 3.79, 18.1], [4.29, 4.98, 19.6], [0.0, 7.5, 6.77], [2.17, 8.75, 8.27], [0.0, 10.0, 10.59], [2.16, 11.25, 12.08], [2.16, 8.75, 14.34], [0.01, 10.0, 15.86], [0.02, 7.46, 18.03], [2.08, 8.61, 19.67], [6.5, 3.75, 6.77], [0.0, 5.0, 8.27], [6.5, 6.25, 10.59], [8.66, 7.5, 12.08], [0.0, 5.0, 14.34], [6.49, 6.24, 15.82], [6.45, 3.82, 18.05], [8.6, 5.05, 19.67], [4.33, 7.5, 6.77], [6.5, 8.75, 8.27], [4.33, 10.0, 10.59], [6.49, 11.25, 12.08], [6.49, 8.75, 14.34], [4.35, 10.01, 15.87], [4.31, 7.48, 18.17], [6.54, 8.62, 19.67], [2.17, 11.25, 6.77], [4.33, 12.5, 8.27], [2.17, 13.75, 10.59], [4.33, 15.0, 12.08], [4.33, 12.5, 14.34], [2.16, 13.74, 15.84], [2.16, 11.15, 18.25], [4.32, 12.44, 19.86], [6.5, 11.25, 6.77], [0.0, 12.5, 8.27], [6.5, 13.75, 10.59], [8.66, 15.0, 12.08], [0.0, 12.5, 14.34], [6.49, 13.75, 15.85], [6.44, 11.15, 18.27], [0.03, 12.51, 19.69], [7.28, 0.45, 33.55], [4.42, 1.96, 33.2], [1.48, 1.96, 33.16], [2.96, 0.46, 33.29], [5.74, 0.45, 32.31], [0.15, 0.46, 32.29], [2.93, 0.45, 30.91], [0.05, 1.96, 30.71], [5.81, 1.96, 30.71], [7.26, 0.46, 30.15], [1.3, 0.46, 29.74], [4.57, 0.46, 29.75], [7.26, 0.46, 28.16], [4.38, 1.96, 28.13], [1.48, 1.96, 28.13], [2.93, 0.46, 27.58], [5.57, 0.44, 27.08], [0.29, 0.48, 27.08], [2.91, 0.46, 25.54], [0.05, 1.97, 25.5], [5.8, 1.96, 25.51], [7.26, 0.46, 24.93], [1.23, 0.48, 24.46], [4.62, 0.47, 24.5], [7.28, 0.45, 22.89], [4.41, 1.97, 22.85], [1.46, 1.96, 22.78], [2.94, 0.44, 22.35], [5.56, 0.44, 21.96], [0.3, 0.42, 21.91], [7.28, 3.45, 33.55], [4.42, 4.96, 33.2], [1.48, 4.96, 33.16], [2.96, 3.46, 33.29], [5.74, 3.45, 32.31], [0.15, 3.46, 32.29], [2.93, 3.45, 30.91], [0.05, 4.96, 30.71], [5.81, 4.96, 30.71], [7.26, 3.46, 30.15], [1.3, 3.46, 29.74], [4.57, 3.46, 29.75], [7.26, 3.46, 28.16], [4.38, 4.96, 28.13], [1.48, 4.96, 28.13], [2.93, 3.46, 27.58], [5.57, 3.44, 27.08], [0.29, 3.48, 27.08], [2.92, 3.47, 25.54], [0.06, 4.97, 25.5], [5.81, 4.95, 25.5], [7.26, 3.46, 24.92], [1.24, 3.45, 24.44], [4.61, 3.47, 24.46], [7.28, 3.46, 22.87], [4.42, 4.96, 22.78], [1.49, 4.96, 22.83], [2.94, 3.45, 22.32], [5.6, 3.4, 21.92], [0.3, 3.49, 21.88], [7.28, 6.45, 33.55], [4.42, 7.96, 33.2], [1.48, 7.96, 33.16], [2.96, 6.46, 33.29], [5.74, 6.45, 32.31], [0.15, 6.46, 32.29], [2.93, 6.45, 30.91], [0.05, 7.96, 30.71], [5.81, 7.96, 30.71], [7.26, 6.46, 30.15], [1.3, 6.46, 29.74], [4.57, 6.46, 29.75], [7.26, 6.46, 28.16], [4.38, 7.96, 28.13], [1.48, 7.96, 28.13], [2.93, 6.46, 27.58], [5.57, 6.44, 27.08], [0.29, 6.48, 27.08], [2.92, 6.45, 25.54], [0.05, 7.96, 25.49], [5.8, 7.95, 25.51], [7.26, 6.46, 24.92], [1.24, 6.47, 24.44], [4.61, 6.44, 24.46], [7.28, 6.46, 22.87], [4.41, 7.95, 22.85], [1.47, 7.96, 22.79], [2.94, 6.47, 22.31], [5.6, 6.51, 21.91], [0.3, 6.43, 21.88], [7.28, 9.45, 33.55], [4.42, 10.96, 33.2], [1.48, 10.96, 33.16], [2.96, 9.46, 33.29], [5.74, 9.45, 32.31], [0.15, 9.46, 32.29], [2.93, 9.45, 30.91], [0.05, 10.96, 30.71], [5.81, 10.96, 30.71], [7.26, 9.46, 30.15], [1.3, 9.46, 29.74], [4.57, 9.45, 29.75], [7.26, 9.46, 28.16], [4.38, 10.96, 28.13], [1.48, 10.96, 28.13], [2.93, 9.46, 27.58], [5.57, 9.44, 27.08], [0.29, 9.48, 27.08], [2.92, 9.46, 25.54], [0.05, 10.96, 25.5], [5.8, 10.95, 25.51], [7.26, 9.45, 24.92], [1.23, 9.44, 24.45], [4.62, 9.44, 24.48], [7.28, 9.47, 22.88], [4.41, 10.95, 22.88], [1.47, 10.94, 22.83], [2.94, 9.48, 22.34], [5.56, 9.48, 21.94], [0.3, 9.5, 21.89], [7.28, 12.45, 33.55], [4.42, 13.96, 33.2], [1.48, 13.96, 33.16], [2.96, 12.46, 33.29], [5.74, 12.45, 32.31], [0.15, 12.45, 32.29], [2.93, 12.45, 30.91], [0.05, 13.96, 30.71], [5.81, 13.96, 30.71], [7.26, 12.46, 30.15], [1.3, 12.45, 29.74], [4.57, 12.45, 29.75], [7.26, 12.46, 28.16], [4.38, 13.96, 28.13], [1.48, 13.96, 28.13], [2.93, 12.46, 27.58], [5.57, 12.44, 27.08], [0.29, 12.48, 27.08], [2.9, 12.46, 25.53], [0.05, 13.97, 25.5], [5.8, 13.95, 25.52], [7.25, 12.46, 24.94], [1.21, 12.46, 24.43], [4.61, 12.45, 24.49], [7.27, 12.46, 22.91], [4.41, 13.97, 22.89], [1.47, 13.99, 22.84], [2.94, 12.46, 22.3], [5.59, 12.47, 21.96], [0.3, 12.46, 21.84]], "relaxed_positions_A": [[0.0, 0.01, 6.77], [2.17, 1.25, 8.27], [0.0, 2.5, 10.59], [2.16, 3.75, 12.08], [2.16, 1.25, 14.34], [0.0, 2.47, 15.88], [0.02, 0.15, 18.13], [2.16, 1.39, 19.63], [4.33, 0.01, 6.77], [6.5, 1.25, 8.27], [4.33, 2.5, 10.59], [6.49, 3.75, 12.08], [6.49, 1.25, 14.34], [4.33, 2.51, 15.87], [4.36, 0.08, 18.16], [6.54, 1.37, 19.67], [2.17, 3.75, 6.77], [4.33, 5.0, 8.27], [2.17, 6.25, 10.59], [4.33, 7.5, 12.08], [4.33, 5.0, 14.34], [2.15, 6.27, 15.85], [2.16, 3.82, 18.07], [4.31, 5.01, 19.64], [0.0, 7.5, 6.77], [2.17, 8.75, 8.27], [0.0, 10.0, 10.59], [2.16, 11.25, 12.08], [2.16, 8.75, 14.34], [0.01, 10.0, 15.86], [-0.01, 7.5, 18.02], [2.1, 8.64, 19.67], [6.5, 3.75, 6.77], [0.0, 5.0, 8.27], [6.5, 6.25, 10.59], [8.66, 7.5, 12.08], [0.0, 5.0, 14.34], [6.5, 6.25, 15.85], [6.46, 3.81, 18.07], [8.64, 5.06, 19.59], [4.33, 7.5, 6.77], [6.5, 8.75, 8.27], [4.33, 10.0, 10.59], [6.49, 11.25, 12.08], [6.49, 8.75, 14.34], [4.35, 10.02, 15.89], [4.33, 7.5, 18.19], [6.52, 8.67, 19.75], [2.17, 11.25, 6.77], [4.33, 12.5, 8.27], [2.17, 13.75, 10.59], [4.33, 15.0, 12.08], [4.33, 12.5, 14.34], [2.16, 13.76, 15.86], [2.11, 11.21, 18.29], [4.31, 12.53, 19.7], [6.5, 11.25, 6.77], [0.0, 12.5, 8.27], [6.5, 13.75, 10.59], [8.66, 15.0, 12.08], [0.0, 12.5, 14.34], [6.49, 13.76, 15.85], [6.46, 11.18, 18.27], [-0.01, 12.58, 19.84], [7.28, 0.44, 33.7], [4.41, 1.95, 33.34], [1.48, 1.95, 33.31], [2.95, 0.45, 33.43], [5.73, 0.45, 32.46], [0.14, 0.45, 32.44], [2.92, 0.44, 31.05], [0.04, 1.95, 30.85], [5.81, 1.95, 30.86], [7.25, 0.45, 30.3], [1.29, 0.45, 29.89], [4.56, 0.45, 29.89], [7.25, 0.45, 28.31], [4.38, 1.95, 28.27], [1.47, 1.95, 28.27], [2.93, 0.45, 27.72], [5.57, 0.43, 27.22], [0.28, 0.47, 27.22], [2.92, 0.45, 25.67], [0.06, 1.96, 25.65], [5.8, 1.94, 25.65], [7.26, 0.45, 25.11], [1.22, 0.46, 24.63], [4.63, 0.44, 24.64], [7.26, 0.44, 23.08], [4.41, 1.95, 23.0], [1.43, 1.96, 22.96], [2.93, 0.41, 22.52], [5.56, 0.43, 22.11], [0.28, 0.41, 22.1], [7.28, 3.44, 33.7], [4.41, 4.95, 33.34], [1.48, 4.95, 33.31], [2.95, 3.45, 33.43], [5.73, 3.45, 32.46], [0.14, 3.45, 32.44], [2.92, 3.44, 31.05], [0.04, 4.95, 30.85], [5.81, 4.95, 30.86], [7.25, 3.45, 30.3], [1.29, 3.45, 29.89], [4.56, 3.45, 29.89], [7.25, 3.45, 28.31], [4.38, 4.95, 28.27], [1.47, 4.95, 28.27], [2.93, 3.45, 27.72], [5.57, 3.43, 27.22], [0.28, 3.47, 27.22], [2.93, 3.45, 25.66], [0.06, 4.96, 25.65], [5.79, 4.94, 25.64], [7.26, 3.45, 25.11], [1.22, 3.45, 24.62], [4.63, 3.45, 24.62], [7.26, 3.44, 23.07], [4.42, 4.94, 22.94], [1.45, 4.95, 22.99], [2.93, 3.44, 22.49], [5.59, 3.4, 22.09], [0.28, 3.46, 22.09], [7.28, 6.44, 33.7], [4.41, 7.95, 33.34], [1.48, 7.95, 33.31], [2.95, 6.45, 33.43], [5.73, 6.44, 32.46], [0.14, 6.45, 32.44], [2.92, 6.44, 31.05], [0.04, 7.95, 30.85], [5.81, 7.95, 30.86], [7.25, 6.45, 30.3], [1.29, 6.45, 29.89], [4.56, 6.45, 29.89], [7.25, 6.45, 28.31], [4.38, 7.95, 28.27], [1.47, 7.95, 28.27], [2.93, 6.45, 27.72], [5.57, 6.43, 27.22], [0.28, 6.47, 27.22], [2.93, 6.45, 25.66], [0.06, 7.95, 25.65], [5.8, 7.94, 25.65], [7.26, 6.45, 25.11], [1.23, 6.46, 24.62], [4.63, 6.44, 24.62], [7.25, 6.46, 23.08], [4.41, 7.94, 22.99], [1.43, 7.94, 22.97], [2.92, 6.46, 22.48], [5.59, 6.49, 22.08], [0.27, 6.45, 22.1], [7.28, 9.44, 33.7], [4.41, 10.95, 33.34], [1.48, 10.95, 33.31], [2.95, 9.45, 33.43], [5.73, 9.44, 32.46], [0.14, 9.45, 32.44], [2.92, 9.44, 31.05], [0.04, 10.95, 30.85], [5.81, 10.95, 30.86], [7.25, 9.45, 30.3], [1.29, 9.45, 29.89], [4.56, 9.45, 29.89], [7.25, 9.45, 28.31], [4.38, 10.95, 28.27], [1.47, 10.95, 28.27], [2.93, 9.45, 27.72], [5.57, 9.43, 27.22], [0.28, 9.47, 27.22], [2.93, 9.45, 25.67], [0.05, 10.95, 25.65], [5.8, 10.94, 25.66], [7.26, 9.45, 25.11], [1.22, 9.45, 24.63], [4.63, 9.44, 24.63], [7.26, 9.45, 23.08], [4.41, 10.94, 23.02], [1.46, 10.93, 23.01], [2.93, 9.49, 22.51], [5.55, 9.46, 22.1], [0.27, 9.49, 22.09], [7.28, 12.44, 33.7], [4.41, 13.95, 33.34], [1.48, 13.95, 33.31], [2.95, 12.45, 33.43], [5.73, 12.44, 32.46], [0.14, 12.45, 32.44], [2.92, 12.44, 31.05], [0.04, 13.95, 30.85], [5.81, 13.95, 30.86], [7.25, 12.45, 30.3], [1.29, 12.45, 29.89], [4.56, 12.45, 29.89], [7.25, 12.45, 28.31], [4.38, 13.95, 28.27], [1.47, 13.95, 28.27], [2.93, 12.45, 27.72], [5.57, 12.43, 27.22], [0.28, 12.47, 27.22], [2.91, 12.45, 25.66], [0.05, 13.96, 25.65], [5.8, 13.94, 25.66], [7.25, 12.45, 25.12], [1.2, 12.45, 24.61], [4.62, 12.44, 24.65], [7.26, 12.45, 23.1], [4.41, 13.95, 23.02], [1.47, 13.98, 23.01], [2.93, 12.45, 22.49], [5.61, 12.44, 22.14], [0.29, 12.45, 22.01]], "largest_force_eV_per_A": 0.076}, "notes_on_the_results": {"warnings": ["Alone, the slab of TaN has rearranged, moving an atom of Ta by 1.5 Å. Its bare levels are that slab's, and the work is measured against it.", "The joined cell is the search's own, and wasn't started again from the lower bare film, so it may not be the lowest. A lower one would have a higher work, and could have another line-up and dipole.", "The comparison with measurements had each search's own bare slabs and joined cell, so it doesn't test a work that is found this way."], "why_null": "Values of work_of_separation_J_per_m2 that aren't known to be sound are left out."}, "run_times": ["structure search with the learned potential PET-MAD and D3 (214 atoms): 396 s on 16 vCPUs (AMD EPYC).", "r²SCAN+rVV10 relaxation of a slab in our DFT code, 3 runs (64 to 214 atoms): 47 to 1,378 s each on 16 vCPUs (AMD EPYC).", "r²SCAN+rVV10 single point of a slab in our DFT code, 3 runs (64 to 214 atoms): 59 to 797 s each on 16 vCPUs (AMD EPYC, Intel Xeon).", "r²SCAN+rVV10 relaxation of the film that starts from the table's slab in our DFT code (150 atoms): 150 s on 16 vCPUs (Intel Xeon).", "r²SCAN+rVV10 single point of the film that starts from the table's slab in our DFT code (150 atoms): 279 s on 16 vCPUs (Intel Xeon)."]}